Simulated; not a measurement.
{"step": "Ni(PF3)4* → Ni(PF3)3* + PF3*", "face": "δ-Ni₂Si(100)", "about": "Part of a network of reactions for the thermal atomic layer deposition of Ni2Si on itself. The slab was cut from the crystal at rev-vdW-DF2's lattice (a = 5.016, b = 3.715, c = 7.040 Å), and is 6.9 Å thick, with its lowest 44% of atoms held and Ni outermost. In rev-vdW-DF2 it had the lowest surface energy, by only 1 to 3%, of 57 endings of 9 low-index faces that aren't polar, each in its smallest cell, at chemical potentials midway between those of the film's equilibria with its two neighbouring solids. In rev-vdW-DF2's tests of this slab with Cl, CO and an adatom, a finer k-mesh than the energies' moved an energy of adsorption by up to 0.007 eV (0.5%), a wider cell (where the site was the same) by 0.009 eV (0.7%), and more held layers by 0.07 eV (5.0%), where the percentages are of those energies' mean size. The film is taken to be this form of the crystal, though it may grow in another, or be amorphous.", "method": "Plane-wave PAW DFT in our DFT code. rev-vdW-DF2 made the structures and vibrations, from starts that learned potentials proposed, and r²SCAN+rVV10, optB88-vdW and RPBE are single points on those structures. optB88-vdW is close kin to rev-vdW-DF2, so their agreement shows little, and RPBE has no dispersion, so it binds large fragments too weakly. A star marks what is adsorbed. Each fragment is alone in its cell on a clean face, where a film that grows is crowded and rough. Energies are electronic, with no zero-point energy unless they say so. The slab is Ni72Si36, with its lowest 48 atoms held, in a cell of 1.57 nm² by 25 Å, with a dipole correction. Its k-mesh is 2×2 shifted for structures and 2×2 shifted for energies, which are extrapolated from a Gaussian smearing of 0.2 eV. Each energy had a search for lower electronic states. rev-vdW-DF2's also tested for a magnet, and the other methods have spin only where it found one. Wavenumbers are with the slab held still, so by the reduced mass the stretch of a bond to one of its atoms is too low, by up to about half where that atom is much the lighter. Reactants and products are each at their lowest found, and apart, from runs that aren't among those timed here. For a metal complex that any cycle doses, a whole silane, H2, O2, O3 and N2O, that is only among the forms in which it lands from the gas. Free molecules and solids were relaxed in rev-vdW-DF2 too, in cells and meshes of their own, and each method has one cutoff for them and the slab. Atoms count as bonded within 1.22 times the sum of their covalent radii plus 0.1 Å, and hollows of different stacking aren't told apart.", "search": "The learned potential PET-MAD began 18 scans and 40 guesses with the bonds half made, and refined the lowest, which it also tried at 24 other places. Another learned potential climbed from 32 copies of the lowest tops. DFT tried 4 of the lowest paths, and a lower one may exist. Moves between sites and conformers are taken to be faster than the step. One calculator jumped between all these structures, which is the likely cause of any warning on its trajectory's energy.", "known_errors": ["Against 15 barriers of small molecules on Ru, Rh, Ir and NiAl, derived from measurements (three are those of functionals that match molecular beams, one of them RPBE), the mean absolute error was 0.41 eV (46% of the mean size) in rev-vdW-DF2, 0.50 (55%) in r²SCAN+rVV10, 0.35 (39%) in optB88-vdW and 0.16 (18%) in RPBE. On average rev-vdW-DF2 put the 7 from the gas 0.56 eV (77%) too low, the 5 splittings on the surface 0.29 eV (31%) too low and the 3 recombinations 0.28 eV (22%) too high. In rev-vdW-DF2, 29 differences between them of over 0.2 eV (0.87 on average) were 58% off, and 86% had the right sign. So rev-vdW-DF2 missed our pass mark (0.2 eV and 25%, with differences under 50% off and 85% right in sign). RPBE met it. Trends between faces are barely tested. No measured case had a halogen, a precursor or a large ligand, or was on Mo or a silicide.", "In all 26 whole reactions that were checked against tabulated enthalpies (of metal halides, carbonyls and RuO₄), all four methods put the way from the gaseous precursor to the film too far uphill, by a mean 1.6 to 1.9 eV a molecule (47% to 57% of the mean size). Their spread doesn't show this error, and how it's shared among the steps is unknown.", "A random 162 steps were searched again on PET-MAD alone, about three times as hard and from another seed. In rev-vdW-DF2 its top was over 0.1 eV lower (about 14% of a typical barrier) in 24, and that much higher in 11. Only 10 of the lower ones were converged saddles that lead to the products, and those were at most 0.5 eV lower.", "As a test of the program alone, VASP made r²SCAN+rVV10 single points on the same structures for 1099 steps of smaller fragments without spin. Its barriers differed from our DFT code's by a mean 0.004 eV (0.6% of their mean size), and by at most 0.03."], "outcome": "On the lowest proposed path DFT found no saddle, and its start relaxed straight to the products. The top is no stationary point: DFT relaxed it with its reacting coordinates held where PET-MAD's path was highest, and with springs on any other bond within the adsorbate that was about to part.", "in_rev-vdW-DF2": {"apart": {"Ni(PF3)4*": "no bond to the slab", "PF3*": "P to 1 Ni"}, "along_the_path": {"top": {"eV_against_the_top_on_the_structures_mesh": 0.0, "parting_Ni1–P3_Å": 2.47, "bonded": "F to 1 Ni; P to 1 Ni"}, "after": {"eV_against_the_top_on_the_structures_mesh": -1.63, "parting_Ni1–P3_Å": 3.22, "bonded": "Ni to 2 Ni and 1 Si; P to 1 Ni (×2)"}}, "at_the_top": {"bonds_to_the_slab_Å": {"F2–Ni(s)": [2.06], "P3–Ni(s)": [2.1]}, "own_bonds_Å": {"Ni1–P3": 2.47, "F2–P3": 1.72, "P3–F4": 1.6, "P3–F5": 1.6, "Ni1–P7": 2.13, "F6–P7": 1.59, "P7–F8": 1.59, "P7–F9": 1.58, "Ni1–P11": 2.12, "F10–P11": 1.59, "P11–F12": 1.59, "P11–F13": 1.61, "Ni1–P15": 2.14, "F14–P15": 1.57, "P15–F16": 1.57, "P15–F17": 1.57}, "bader_charge_e": -0.4, "bader_charges_e": {"Ni1": 0.06, "F2": -0.77, "P3": 2.05, "F4": -0.79, "F5": -0.79, "F6": -0.81, "P7": 2.33, "F8": -0.81, "F9": -0.79, "F10": -0.81, "P11": 2.25, "F12": -0.79, "F13": -0.81, "F14": -0.78, "P15": 2.43, "F16": -0.78, "F17": -0.78}, "work_function_eV": {"clean": 4.96, "with_it": 5.24}, "d_band_centre_of_the_bonded_atoms_when_clean_eV": -1.34, "largest_move_of_a_slab_atom_Å": 0.24, "wavenumbers_cm-1": "14i 18 21 34 47 51 57 62 66 72 83 97 109 113 137 150 166 171 182 187 196 199 203 207 244 260 287 307 322 332 351 353 360 367 391 440 470 472 488 513 723 743 779 781 787 796 800 801 846 852 857", "structure_Å": "Ni1 0.00 0.00 2.66; F2 3.11 -2.67 1.79; P3 1.82 -1.57 2.09; F4 2.85 -0.70 2.93; F5 1.29 -2.67 3.13; F6 -0.07 3.26 2.31; P7 0.75 1.99 2.78; F8 2.16 2.40 2.19; F9 1.02 2.49 4.26; F10 -2.90 -1.48 2.27; P11 -2.11 -0.19 2.74; F12 -2.67 -0.20 4.23; F13 -3.14 0.94 2.23; F14 1.65 -0.83 5.38; P15 0.25 -0.62 4.69; F16 -0.46 -1.92 5.21; F17 -0.34 0.40 5.73; Ni(s) 4.08 -2.97 0.00; Ni(s) 0.99 -1.04 0.23"}}, "notes": ["Ni(PF3)3* has no energy, as it relaxed to Ni(PF3)* + 2 PF3*.", "Ni(PF3)4* is taken as it lands from the gas, with no full bond from its Ni to the slab. A form with one may be much lower, and may be the one in which it lands on another face.", "Whatever has over nine atoms other than H is in a wider cell than the rest. Each energy is taken against its own cell's clean slab.", "Another path has a saddle in rev-vdW-DF2, at +0.24 eV from this top.", "In RPBE the reactant lies above the free molecule at this structure, so that method's rates here mean little.", "In r²SCAN+rVV10 the top lies below the reactants or the products, so the barrier is only the rise to the higher of those."], "run_times": ["a search for a fragment's poses with the learned potential PET-MAD (125 atoms): 1,335 s on 16 vCPUs (AMD EPYC).", "a search for a step's saddles with the learned potential PET-MAD (125 atoms): 2,407 s on 16 vCPUs (AMD EPYC).", "rev-vdW-DF2 search for a saddle and its ends in our DFT code, with the learned potential PET-MAD choosing the steps, 2 runs (125 atoms): 1,327 to 6,411 s each on 16 vCPUs (AMD EPYC, Intel Xeon).", "rev-vdW-DF2 relaxation of a slab in our DFT code (108 atoms): 70 s on 16 vCPUs (AMD EPYC).", "rev-vdW-DF2 single point on a slab in our DFT code, with a search for lower electronic states, 3 runs (108 to 125 atoms): 65 to 1,439 s each on 16 vCPUs (AMD EPYC, Intel Xeon).", "r²SCAN+rVV10 single point on a slab in our DFT code, with a search for lower electronic states, 2 runs (108 to 125 atoms): 271 to 272 s each on 16 vCPUs (AMD EPYC).", "optB88-vdW single point on a slab in our DFT code, with a search for lower electronic states, 2 runs (108 to 125 atoms): 54 to 76 s each on 16 vCPUs (AMD EPYC).", "RPBE single point on a slab in our DFT code, with a search for lower electronic states, 2 runs (108 to 125 atoms): 70 to 73 s each on 16 vCPUs (AMD EPYC).", "searches for saddles and their ends with a learned potential, and not DFT (125 atoms): 28 s on one shared H100.", "rev-vdW-DF2 force constants of an adsorbate by finite differences in our DFT code, 3 runs (125 atoms): 963 to 1,548 s each on 16 vCPUs (AMD EPYC, Intel Xeon)."]}